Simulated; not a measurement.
{"material": "amorphous Fe₈₀B₈Si₇P₅", "nominal_atomic_percent": {"B": 8.0, "Fe": 80.0, "P": 5.0, "Si": 7.0}, "how_its_cells_were_made": "The learned potential PET-OMat-S 1.0 cooled 4 melts of about 100 atoms (starting temperature 2300 to 2700 K) at 64 to 74 K/ps, with its pressure corrected to DFT's, to 45% of their starting temperature, and then to 300 K in a few ps. VASP, in r²SCAN at one k-point, with collinear spin from a ferromagnetic start, then relaxed each glass's atoms and volume at 0 K. So fast a quench leaves more disorder than a real glass has, and the composition may really crystallise or unmix.", "cell": "Number 2 of 4. One cell's values scatter about the glass's.", "atoms_in_the_cell": {"B": 9, "Fe": 81, "P": 5, "Si": 7}, "structure": {"method": "A learned potential's quench, relaxed in r²SCAN by VASP.", "cubic_cell_side_angstrom": 10.491, "positions_angstrom": {"B": [[10.03, 2.2, 4.51], [0.15, 6.03, 3.71], [9.71, 4.41, 6.69], [5.15, 6.19, 8.87], [7.15, 0.96, 9.1], [8.75, 2.93, 7.24], [9.98, 1.27, 1.67], [9.33, 6.68, 2.41], [6.88, 5.49, 5.29]], "Fe": [[3.46, 4.6, 6.17], [9.19, 5.54, 0.33], [3.93, 9.34, 1.68], [9.93, 8.52, 1.49], [2.57, 4.54, 3.32], [2.13, 2.74, 5.13], [9.64, 5.89, 8.22], [5.86, 3.8, 5.84], [7.68, 7.64, 0.58], [4.99, 7.09, 0.28], [10.15, 0.07, 10.49], [7.09, 6.06, 2.21], [8.44, 2.32, 2.9], [5.5, 6.19, 6.81], [7.7, 4.78, 7.17], [1.03, 5.28, 9.76], [7.83, 7.31, 6.47], [2.92, 1.12, 2.81], [2.03, 6.42, 4.77], [6.78, 4.03, 3.57], [3.71, 7.6, 7.84], [2.48, 7.45, 10.27], [0.72, 2.33, 2.91], [3.27, 5.46, 8.77], [6.75, 0.27, 2.84], [0.06, 7.73, 9.9], [6.04, 8.48, 2.2], [7.9, 1.39, 0.56], [10.19, 3.59, 8.71], [1.71, 9.37, 8.45], [5.29, 4.58, 10.45], [6.33, 1.64, 4.75], [0.83, 6.39, 1.73], [3.32, 1.01, 8.92], [6.15, 8.11, 8.79], [5.51, 2.13, 9.74], [5.0, 9.51, 4.17], [7.36, 3.88, 1.13], [8.16, 9.64, 9.63], [0.84, 0.4, 4.76], [7.82, 9.96, 7.33], [0.33, 8.1, 3.74], [7.7, 3.29, 9.29], [2.62, 9.18, 3.97], [5.83, 8.73, 6.51], [9.46, 9.01, 5.44], [4.84, 5.51, 4.41], [8.39, 3.54, 5.19], [8.61, 6.08, 4.37], [6.28, 7.37, 4.46], [9.46, 4.55, 2.67], [0.89, 1.34, 8.86], [5.54, 0.14, 8.11], [10.35, 6.58, 5.92], [4.12, 9.2, 9.58], [9.06, 1.34, 8.52], [6.86, 2.12, 7.28], [5.77, 2.23, 1.96], [6.01, 10.25, 0.24], [0.25, 4.3, 4.77], [9.29, 0.14, 3.45], [1.47, 1.86, 0.6], [7.08, 5.76, 9.38], [0.14, 2.44, 6.53], [2.33, 3.08, 7.88], [9.71, 2.96, 0.52], [1.52, 8.67, 6.08], [2.06, 0.85, 6.79], [4.36, 2.96, 4.01], [3.39, 3.05, 1.49], [9.96, 8.38, 7.67], [3.75, 9.76, 6.74], [3.81, 7.07, 2.82], [3.02, 5.41, 0.89], [8.2, 8.26, 3.26], [1.21, 4.85, 6.98], [2.0, 9.99, 0.2], [8.69, 1.14, 5.69], [5.29, 4.07, 8.14], [0.96, 10.35, 2.3], [4.38, 2.07, 6.8]], "P": [[8.06, 9.73, 1.4], [8.34, 7.55, 8.89], [1.86, 8.32, 1.87], [3.41, 3.45, 9.78], [3.98, 0.88, 0.69]], "Si": [[10.38, 0.04, 7.05], [7.27, 9.76, 4.94], [4.91, 4.72, 2.24], [3.6, 0.8, 4.96], [1.06, 4.11, 1.41], [1.39, 6.98, 7.98], [3.98, 7.64, 5.38]]}}, "density": {"method": "The volume that VASP's r²SCAN gave after the learned potential's quench.", "known_error": "Against 31 measured amorphous metals it was 3% high on average, and its root-mean-square error in a change was 9%.", "g_per_cm3": 7.15}}